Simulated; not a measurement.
{"subject": "A step of wet etching: the Ti–O bond of Ti(OH)₃–OTi(OH)₃, attacked in water by OH⁻, with 1 further water molecule", "context": "The cluster is a free molecule that stands for one site of TiO₂, with no lattice to hold it. A metal starts with at most four neighbours here, fewer than it has in many solids, and so may react far more easily than its film. Its levels include its uptake of water, which is taken to be fast, so they aren't like for like with a nonmetal's. It can take up only the case's own few waters, which it shares with any second metal, so it may still have too few. The etchant is met in TMAH, KOH and ammonia baths. Clusters and etchants are crossed systematically, so this needn't be a workable etch, and one step's rate isn't a film's etch rate.", "cluster_smiles": "[OH][Ti]([OH])([OH])[O:2][Ti:1]([OH])([OH])[OH]", "etchant_smiles": "[OH-:3]", "numbered_atoms": "1 is the centre, 2 leaves it, and 3 or an atom like it attacks. Protons on N, O, S and halogens are free to move, so the names are of the starting forms.", "total_charge": -1, "method": {"search": "A learned potential (OrbMol-v2), with a correction for the solvent that we fitted to DFT, searched at random for the complexes, intermediates and saddles, with protons passing directly or by way of the other molecules. It kept only paths on which the named etchant breaks the named bond, though a water may bind the centre too, and which leave the cluster's other bonds whole. So an attack by another of the molecules, on another bond or on a capping group may be faster. It also left out structures with a further bridge to a metal, which can be much lower. Most of that search ran on a quicker network that we taught to copy the potential, which then refined the lowest. A second search tried more of the waters on each metal, and other ways of sharing them and their protons, at the minima and saddles of the likelier paths, and a third did so again at those that then seemed to decide the barrier. DFT converged those that seemed clearly lower, and ωB97M-V chose among them. B3LYP-D4 binds each of a metal's ligands about 10 kJ/mol more weakly than ωB97M-V. That, and its liking for H₃O⁺, were then allowed for in choosing those forms, the paths and the side wells. All structures are closed shells, so no path by way of radicals, or of the solid's own electrons and holes, was searched.", "structures_and_vibrations": "B3LYP-D4 in PySCF, in a C-PCM continuum of water with SMD's radii (but at least 2 Å for metals), then converged the lowest candidates, followed each saddle downhill to both its ends by relaxations in short steps, and gave the vibrations, by differences of its forces. Its basis is def2-SVP on H to F, and def2-TZVP on heavier atoms without the main groups' f functions, with diffuse functions on N, chalcogens and halogens. Every structure, vibration and energy here is from DFT or beyond. ", "energies": "Final energies are single points by PySCF, in the def2-TZVPD basis with density fitting, in SMD's continuum of water at 25 °C, with SMD18's radii for Br and I and at least 2 Å for each metal. Elements past Kr have def2's scalar-relativistic core potentials, and there is no other relativity, no spin–orbit coupling and no counterpoise correction. The second continuum is C-PCM, with 1.2 times the van der Waals radii (1.32 Å for H, and at least 2.4 Å for metals) and no surface tensions. The values in a vacuum are on the same structures. There most ions with two or more negative charges don't bind their last electrons, which only the basis holds in. CCSD(T) is a composite estimate of its basis limit in a vacuum, with ωB97M-V's solvation energy added: Hartree–Fock in quadruple zeta, MP2's correlation extrapolated from triple and quadruple zeta (both by PySCF), and Psi4's DLPNO-CCSD(T) less its local MP2 in triple zeta, with its normal cut-offs, but for a tight one on pairs and looser ones on triples. The bases are jun-cc-pV(n+d)Z for H, B to F and Al to Cl, cc-pwCVnZ for the d block, and aug-cc-pwCVnZ less its highest diffuse shell for the heavier p block, with core potentials from Cu on. The d block's outer cores and the heavier p block's d shells are correlated, and other cores are frozen. On 14 small reactions of ours, the local approximation was 0.014 eV (0.6% of their mean size) from canonical CCSD(T) on average, and at most 0.04 eV (3%), and bound every complex a little too weakly.", "charges_and_bond_orders": "Charges, Wiberg's bond orders (both in intrinsic atomic orbitals) and frontier levels are ωB97M-V's in SMD. Atoms are numbered by their lines in that point's own structure, and angles are in degrees.", "free_energies": "A free energy adds to each method's energy the zero-point and thermal terms of a rigid rotor and harmonic oscillator, with Grimme's free-rotor entropy for soft modes, at 1 mol/L. Each state is the lowest arrangement that was found for it, with no symmetry number or entropy of conformers, so values are for one bond. Changes of conformer and of hydrogen bonds, the moves of protons away from an intermediate's centre or within the reactants' and products' complexes, and a metal's uptake of water are all taken to be fast.", "barriers_and_rates": "The barrier is the largest rise in free energy along the path, from the separate reactants, their complex, or any intermediate that is reached before that rise's top. B3LYP-D4, with estimated thermal terms, judges which minima off the path are so reached. But where such a minimum seemed deep enough to raise the barrier, and its way in lay within about 30 kJ/mol of that top, ωB97M-V at 25 °C settles it for all methods. Every method's barrier is along the path that is lowest by ωB97M-V, which needn't be its own lowest. Rates are Eyring's, with no tunnelling or recrossing. The continuum is that of pure water at 25 °C at every temperature, which is a rough stand-in for a hot or concentrated bath, and its own entropy is counted in the energy. Bringing molecules together costs a gas's entropy here, so a barrier from the separate reactants probably grows too fast with temperature, by roughly 15 kJ/mol in 100 K, and these rates give no reliable activation energy."}, "known_errors": "These calculations missed their check against measurements, in every method. On 31 measured rates of molecules in water, ωB97M-V's barriers are 13 kJ/mol (17%) off on average, which is over a hundredfold in rate. It orders 49 of 53 clearly different pairs of molecules' rates rightly, but its differences are about as far off as the measured ones are large. Against 19 etch rates of Si, Ge and their compounds, each taken as one site's barrier, it's 27 kJ/mol (30%) off, and orders only 16 of 21 clear pairs rightly, so it doesn't predict selectivities. Its 22 activation energies are 30 kJ/mol (51%) too low on average. No molecule tested an oxidation, fluoride's attack on Si, or any bond of Si or Ge but Si–O, and nothing tested HfO₂, ZrO₂, a low-k film or any III–V compound but AlN. For metals, ωB97M-V's barriers are 15 kJ/mol (29%) too low on average for eight exchanges on dissolved Al and Ga. Against nine etch rates of metals' oxides they are 44 (54%) too low, and order only 8 of 14 clear pairs rightly. The continuum alone hydrates a small ion too weakly, so with few waters the separate reactants lie too high, by tens of kJ/mol where there are none, and the levels above them are too low. The barrier can still be much higher, with so little water to carry a proton or hydrate the group that leaves. Water's own path also runs in such a bath, so a barrier above water's doesn't mean that this etchant slows the step. In our own tests, three new searches in place of the one, with an earlier and less thorough way of following them up, moved 102 barriers by 4 kJ/mol (6%) on average, 13 of them by over 10, and by at most 26. Converging and vibrating the structures again in a triple-zeta basis on every atom moved 21 smaller cases' barriers by 1.2 kJ/mol (1.4%) on average, and by at most 4. The forces leave out the grid's response. Adding it, on a finer grid, moved 34 structures' free energies by 0.3 kJ/mol on average (0.4% of a typical barrier), and by at most 3.", "separate_reactants": {"about": "The zero of every level is the cluster alone at 1 mol/L, and the etchant together with its waters at 1 mol/L, each in the continuum. Its metal has taken up no more water there, so the other levels include any that it then binds.", "cluster": {"centre": "Ti6", "centre's_charge": 1.53, "centre's_neighbours": [{"atoms": "Ti6–O5", "group": "O(Ti), which leaves", "length_ang": 1.803, "bond_order": 0.99, "charge": -0.75, "hydrogen_bonds_accepted": 0}, {"atoms": "Ti6–O7", "group": "OH", "length_ang": 1.813, "bond_order": 0.99, "charge": -0.79, "hydrogen_bonds_accepted": 0, "angle_from_the_leaving_atom": 113}, {"atoms": "Ti6–O8", "group": "OH", "length_ang": 1.843, "bond_order": 0.87, "charge": -0.8, "hydrogen_bonds_accepted": 1, "angle_from_the_leaving_atom": 102}, {"atoms": "Ti6–O9", "group": "OH", "length_ang": 1.822, "bond_order": 0.96, "charge": -0.8, "hydrogen_bonds_accepted": 0, "angle_from_the_leaving_atom": 112}], "highest_filled_eV": -11.124, "lowest_empty_eV": 0.459}, "etchant_with_its_waters": {"molecules": "OH⁻ + H₂O", "highest_filled_eV": -9.357}}, "mechanism": "hydrolysis, in which the metal's uptake of water isn't counted as a step of its own", "lowest_path_found": [{"point": "the reactants' complex", "molecules": "Ti₂H₅O₇⁻ + 2 H₂O", "free_energy_at_25_C_kJ_per_mol": {"ωB97M-V": -64.2, "PBE0-D3(BJ)": -66.5, "r²SCAN-D4": -67.3, "LC-ωPBE-D3(BJ)": -62.6, "ωB97M-V in C-PCM": -85.5}, "energy_without_thermal_terms_by_ωB97M-V_kJ_per_mol": -139.5, "centre": "Ti6", "centre's_charge": 1.49, "centre's_neighbours": [{"atoms": "Ti6–O5", "group": "O(Ti), which leaves", "length_ang": 1.78, "bond_order": 1.08, "charge": -0.81, "hydrogen_bonds_accepted": 0}, {"atoms": "Ti6–O7", "group": "OH", "length_ang": 1.834, "bond_order": 0.92, "charge": -0.85, "hydrogen_bonds_accepted": 0, "angle_from_the_leaving_atom": 108}, {"atoms": "Ti6–O8", "group": "OH", "length_ang": 1.841, "bond_order": 0.93, "charge": -0.82, "hydrogen_bonds_accepted": 0, "angle_from_the_leaving_atom": 113}, {"atoms": "Ti6–O9", "group": "OH", "length_ang": 1.831, "bond_order": 0.93, "charge": -0.85, "hydrogen_bonds_accepted": 0, "angle_from_the_leaving_atom": 108}]}, {"point": "saddle 1", "what": "Between the two ends of its descents, Ti6–O5 breaks.", "unstable_mode_per_cm": "95i", "that_mode_mostly_changes": ["O5–Ti6"], "free_energy_at_25_C_kJ_per_mol": {"ωB97M-V": -35.2, "PBE0-D3(BJ)": -33.3, "r²SCAN-D4": -38.7, "LC-ωPBE-D3(BJ)": -32.5, "ωB97M-V in C-PCM": -60.2}, "energy_without_thermal_terms_by_ωB97M-V_kJ_per_mol": -102.0, "centre": "Ti6", "centre's_charge": 1.49, "centre's_neighbours": [{"atoms": "Ti6–O5", "group": "OH(Ti), which leaves", "length_ang": 2.826, "bond_order": 0.08, "charge": -0.84, "hydrogen_bonds_accepted": 0}, {"atoms": "Ti6–O7", "group": "OH", "length_ang": 1.808, "bond_order": 1.0, "charge": -0.82, "hydrogen_bonds_accepted": 0, "angle_from_the_leaving_atom": 82}, {"atoms": "Ti6–O8", "group": "OH", "length_ang": 1.86, "bond_order": 0.84, "charge": -0.87, "hydrogen_bonds_accepted": 0, "angle_from_the_leaving_atom": 69}, {"atoms": "Ti6–O9", "group": "OH", "length_ang": 1.835, "bond_order": 0.96, "charge": -0.8, "hydrogen_bonds_accepted": 0, "angle_from_the_leaving_atom": 171}, {"atoms": "Ti6–O11", "group": "OH", "length_ang": 1.804, "bond_order": 1.01, "charge": -0.81, "hydrogen_bonds_accepted": 0, "angle_from_the_leaving_atom": 77}], "other_imaginary_modes_counted_as_real_per_cm": ["4i"]}, {"point": "the products' complex", "molecules": "TiH₄O₄ + TiH₃O₄⁻ + H₂O", "free_energy_at_25_C_kJ_per_mol": {"ωB97M-V": -42.0, "PBE0-D3(BJ)": -45.8, "r²SCAN-D4": -45.2, "LC-ωPBE-D3(BJ)": -43.4, "ωB97M-V in C-PCM": -64.5}, "energy_without_thermal_terms_by_ωB97M-V_kJ_per_mol": -108.8, "centre": "Ti6", "centre's_charge": 1.41, "centre's_neighbours": [{"atoms": "Ti6–O5", "group": "OH(Ti), which leaves", "length_ang": 3.892, "bond_order": 0, "charge": -0.84, "hydrogen_bonds_accepted": 0}, {"atoms": "Ti6–O7", "group": "O", "length_ang": 1.665, "bond_order": 1.8, "charge": -0.8, "hydrogen_bonds_accepted": 0}, {"atoms": "Ti6–O8", "group": "OH", "length_ang": 1.897, "bond_order": 0.73, "charge": -0.85, "hydrogen_bonds_accepted": 1}, {"atoms": "Ti6–O9", "group": "OH", "length_ang": 1.895, "bond_order": 0.73, "charge": -0.85, "hydrogen_bonds_accepted": 1}, {"atoms": "Ti6–O10", "group": "OH", "length_ang": 1.896, "bond_order": 0.73, "charge": -0.85, "hydrogen_bonds_accepted": 1}]}], "barrier": {"at_25_C_kJ_per_mol": {"ωB97M-V": 29.0, "PBE0-D3(BJ)": 33.2, "r²SCAN-D4": 28.7, "LC-ωPBE-D3(BJ)": 30.1, "ωB97M-V in C-PCM": 25.2}, "range_over_the_methods_kJ_per_mol": 8.0, "that_range_as_percent_of_ωB97M-V's_barrier": 28, "by_ωB97M-V_it_runs": "from the reactants' complex to saddle 1", "its_parts_by_ωB97M-V_kJ_per_mol": {"energy_in_a_vacuum": 24.4, "the_continuum": 13.1, "zero_point_energy": -7.6, "thermal_enthalpy": -0.9, "minus_T_times_entropy": -0.1}, "the_same_rise_by_the_structures'_B3LYP-D4_kJ_per_mol": 40.7}, "rates": [{"celsius": 25, "barrier_by_ωB97M-V_kJ_per_mol": 29.0, "log10_of_the_rate_per_second_with_1_mol_per_L_of_etchant": {"ωB97M-V": 7.7, "PBE0-D3(BJ)": 7.0, "r²SCAN-D4": 7.8, "LC-ωPBE-D3(BJ)": 7.5, "ωB97M-V in C-PCM": 8.4}}, {"celsius": 80, "barrier_by_ωB97M-V_kJ_per_mol": 29.0, "log10_of_the_rate_per_second_with_1_mol_per_L_of_etchant": {"ωB97M-V": 8.6, "PBE0-D3(BJ)": 8.0, "r²SCAN-D4": 8.6, "LC-ωPBE-D3(BJ)": 8.4, "ωB97M-V in C-PCM": 9.1}}], "net_reaction": {"about": "That bond's reaction with the neutral reagent, between separate molecules in the continuum with no explicit water, each at 1 mol/L but for water, which is pure. Against eight measured equilibria, ωB97M-V's net reactions are 28 kJ/mol (109%) too favourable for the four in which HF replaces a borate's OH, and 6 (47%) off on average for the rest.", "smiles": "O + [OH][Ti]([OH])([OH])[O][Ti]([OH])([OH])[OH] >> [OH][Ti]([OH])([OH])[OH] + [OH][Ti]([OH])([OH])[OH]", "free_energy_at_25_C_kJ_per_mol": {"ωB97M-V": 10.6, "PBE0-D3(BJ)": 14.3, "r²SCAN-D4": 14.1, "LC-ωPBE-D3(BJ)": 12.0, "CCSD(T)": 25.3, "ωB97M-V in C-PCM": 9.7}, "energy_without_thermal_terms_by_ωB97M-V_kJ_per_mol": 41.7}, "starts_in_the_search": 11613, "series": ["M(OH)₃–OM(OH)₃, in which what changes is the element M", "Ti(OH)₃–OTi(OH)₃ with each etchant"], "structures_ang": {"the separate cluster": ["O -1.790 0.089 1.139", "Ti -1.067 1.429 0.166", "O -0.587 2.858 1.194", "O -2.197 2.038 -1.131", "O 0.405 0.627 -0.563", "Ti 1.207 -0.985 -0.468", "O 2.856 -0.917 0.282", "O 0.030 -1.947 0.574", "O 1.415 -1.752 -2.107", "H -1.312 -0.775 1.121", "H -0.229 2.789 2.094", "H -2.827 1.477 -1.610", "H 3.134 -0.312 0.989", "H 0.258 -2.747 1.076", "H 0.703 -1.872 -2.757"], "the reactants' complex": ["O -0.975 2.105 0.470", "Ti -1.915 0.499 0.142", "O -3.498 0.607 0.668", "O -1.824 0.157 -1.710", "O -1.021 -0.900 1.050", "Ti 0.579 -1.678 1.123", "O 1.814 -0.419 1.626", "O 0.643 -3.101 2.289", "O 1.017 -2.246 -0.561", "O 0.864 -0.090 -2.252", "O 1.595 1.675 -0.159", "H -1.346 2.868 0.938", "H -0.117 0.009 -2.196", "H -2.593 0.057 -2.289", "H 1.203 0.576 -1.614", "H -0.116 -3.422 2.800", "H 1.003 -1.539 -1.262", "H 1.856 0.391 1.060", "H 0.684 1.985 0.091", "H 2.149 2.467 -0.213"], "saddle 1": ["O 2.724 -1.908 -1.747", "Ti 1.037 -1.359 -1.146", "O -0.089 -1.366 -2.395", "O 0.468 -2.477 0.277", "O 1.140 0.386 -0.434", "Ti -0.338 1.073 1.875", "O -0.209 -0.705 2.176", "O 1.305 1.943 1.841", "O -1.098 1.717 3.417", "O -2.032 0.475 -1.880", "O -1.444 1.542 0.529", "H 2.883 -2.157 -2.669", "H -1.336 -0.193 -2.119", "H -0.284 -3.079 0.166", "H 0.048 -1.399 1.507", "H 1.800 1.627 1.061", "H -1.673 2.498 3.420", "H -1.977 1.154 -2.569", "H 0.715 1.090 -0.947", "H -1.639 1.140 -0.362"], "the products' complex": ["O -0.547 0.606 -2.221", "Ti 0.831 1.487 -1.443", "O 0.284 2.127 0.157", "O 1.430 2.886 -2.482", "O 2.189 0.309 -1.153", "Ti 0.204 -1.453 1.694", "O 0.439 -2.401 3.043", "O 1.561 -1.782 0.411", "O -1.480 -1.836 0.914", "O 0.239 0.385 2.158", "O -2.688 -0.163 -0.794", "H -1.368 0.336 -1.721", "H 0.260 1.522 0.957", "H 1.337 2.903 -3.448", "H 2.008 -0.502 -0.599", "H 2.267 -2.424 0.571", "H -2.073 -2.500 1.295", "H 0.396 0.697 3.061", "H -3.015 0.584 -0.271", "H -2.275 -0.781 -0.129"]}, "run_times": ["search by a learned potential (OrbMol-v2) plus a model of solvation, 5 runs (5 to 20 atoms): 34 to 1,417 s each on 16 vCPUs (AMD EPYC).", "convergence of saddles, with the descents to their ends, by B3LYP-D4 in C-PCM water, in PySCF (20 atoms): 708 s on 8 vCPUs (AMD EPYC).", "relaxation of the lowest candidates by B3LYP-D4 in C-PCM water, in PySCF, 3 runs (15 to 20 atoms): 377 to 407 s each on 8 vCPUs (AMD EPYC, Intel Xeon).", "vibrations by B3LYP-D4 in C-PCM water, in PySCF, 4 runs (15 to 20 atoms): 313 to 812 s each on 16 vCPUs (AMD EPYC, Intel Xeon).", "def2-TZVPD single points in PySCF, in four functionals in SMD water, and in ωB97M-V also in C-PCM and a vacuum, 7 runs (3 to 20 atoms): 18 to 1,420 s each on 4 vCPUs (AMD EPYC, Intel Xeon).", "search by a learned potential (OrbMol-v2) plus a model of solvation, 3 runs (3 to 9 atoms): 10 to 234 s each on 4 vCPUs (AMD EPYC, Intel Xeon).", "relaxation of the lowest candidates by B3LYP-D4 in C-PCM water, in PySCF, 3 runs (3 to 9 atoms): 17 to 163 s each on 4 vCPUs (AMD EPYC).", "vibrations by B3LYP-D4 in C-PCM water, in PySCF, 3 runs (3 to 9 atoms): 7 to 149 s each on 4 vCPUs (AMD EPYC)."]}